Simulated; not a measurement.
{"formula": "Co2Ni3", "space_group": "Fdd2", "property": "orbital make-up of the electronic states", "method": {"name": "r²SCAN, with Löwdin's projections of the states", "program": "our DFT code", "known_error": "In our tests on 61 crystals, our DFT code and VASP agreed within 0.05 eV on a centre and 1 point on a share nine times in ten, but another choice of orbitals often changes a share by 10 to 60% of itself, and typically moves a centre by 0.1 eV, or by 0.3 for an early metal's d and 0.7 for a metal's p."}, "notes": ["Our DFT code projects the states on free atoms' orbitals, made orthogonal by Löwdin's method, and our own script averages over energy, so counts and shares are approximate.", "A shell's centre is the mean energy of the middle 80% of its filled states, over all its element's atoms, and its marks are the means around their 10% and 90% points. Its count includes its share of the bonds, so a formally empty shell has one too.", "Energies are from the Fermi level, and states are counted down to −12 eV. A shell may have gaps between its marks, so its centre is a mean and needn't be a level. Weight in a distant band can pull a mark far out, and the centre too.", "Densities of states are of both spins, and are converged to about 5%, except beside narrow peaks and in dips. Those at the Fermi level are averaged over about 0.1 eV, so beside a steep edge they take in its tail.", "The rest of the states lies in shells that aren't named, such as most elements' outer s, or in no orbital, as between the atoms. Most metals' empty p shells aren't projected on, so their neighbours' counts and shares take in part of that weight.", "The remaining notes are on the crystal's structure and ground state.", "r²SCAN puts the magnetic metals Cr, Fe and Co too low in energy beside many of their compounds, so one that has been made can seem unstable, most of all where that element is among its competing phases.", "r²SCAN can give a metal moments that are too large, or that the real one lacks, and can choose the wrong order."], "caution": "The crystal's structure or ground state is in some doubt; see the notes after the results.", "structure": {"cell": {"a": 8.318, "b": 11.964, "c": 4.317}, "sites": [["Co", "16b", 0.0201, 0.2021, 0], ["Ni", "8a", 0, 0, 0.0389], ["Ni", "16b", 0.0326, 0.1009, 0.5218]], "relaxed_in": "r²SCAN", "starting_structure": "a calculated one from the Alexandria database"}, "values": {"filled_shells": {"Co 3d": {"electrons_per_atom": 7.7, "centre_eV": -3.06, "lower_mark_eV": -5.1, "upper_mark_eV": -0.9}, "Ni 3d": {"electrons_per_atom": 8.8, "centre_eV": -2.46, "lower_mark_eV": -4.5, "upper_mark_eV": -0.9}}, "states_at_the_fermi_level_per_eV_per_atom": 1.03, "mean_states_per_eV_per_atom_in_ranges_from_the_fermi_level": {"−1.5 to 0 eV": 1.33, "−0.3 to 0 eV": 0.99, "0 to 0.3 eV": 1.13, "0 to 1.5 eV": 0.95}, "shares_at_the_fermi_level_percent": {"Ni 3d": 52, "Co 3d": 39, "the rest": 10}, "states_at_the_fermi_level_per_eV_per_atom_of_its_element": {"Co 3d": 1.0, "Ni 3d": 0.89}}, "ground_state": {"method": "r²SCAN", "program": "our DFT code", "energy_above_hull_meV_per_atom": 113, "magnetic_order": "ferromagnetic"}, "notes_on_the_results": {"notes": ["Within 1.5 eV of the Fermi level the density of states, per eV and atom and averaged over about 0.1 eV, is highest (2.64) at the lower end of that range. Within 1.5 eV of the Fermi level it is lowest (0.35) at the upper end of that range.", "The remaining notes are on the crystal's structure and ground state.", "The search of magnetic orders also led to another form, with space group C2/c and 10.61 Å³ per atom, which is 93 meV per atom lower.", "Another structure of this formula, one from Alexandria in space group I4/mmm, lies 104 meV per atom below the crystal."]}, "run_times": {"this_property": ["Our DFT code, r²SCAN single point with density of states (10 atoms, 10×10×10 k-mesh, 18×18×18 k-mesh for the density of states, spin-polarised): 3.0 min on 16 vCPUs (AMD EPYC)."]}}